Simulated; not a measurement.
{"formula": "Li7Co5O12", "space_group": "P-1", "property": "altermagnetism and spin splitting", "method": {"name": "r²SCAN+U (U = 2.3 eV on Co)", "program": "dft", "known_error": "Its classing of a given order agreed with a second analysis for all 137 antiferromagnets in our tests, so it is as sure as the calculated order and structure."}, "notes": ["The remaining notes are on the crystal's structure and ground state.", "The crystal's structure is within 0.1 Å of space group C2/m.", "In our tests on oxides, the gap in r²SCAN with a U missed measured ones by 0.5 eV on average, and was about as often too wide as too narrow.", "r²SCAN+U can choose the wrong magnetic order, or give one to a crystal that really has none.", "With a U, an order of the d orbitals can distort a crystal far more than it really does."], "structure": {"cell": {"a": 4.854, "b": 4.854, "c": 9.488, "alpha": 80.06, "beta": 85.26, "gamma": 60.23}, "sites": [["Li", "1a", 0, 0, 0], ["Li", "2i", 0.0016, 0.7545, 0.7498], ["Li", "2i", 0.3289, 0.0818, 0.7498], ["Li", "2i", 0.3308, 0.586, 0.2494], ["Co", "1g", 0, 0.5, 0.5], ["Co", "2i", 0.3297, 0.3297, 0], ["Co", "2i", 0.3338, 0.8331, 0.4999], ["O", "2i", 0.0012, 0.1288, 0.6106], ["O", "2i", 0.0073, 0.3929, 0.8877], ["O", "2i", 0.3322, 0.2045, 0.3909], ["O", "2i", 0.3349, 0.4622, 0.6091], ["O", "2i", 0.3555, 0.9698, 0.1123], ["O", "2i", 0.3583, 0.6786, 0.8892]], "relaxed_in": "r²SCAN+U (U = 2.3 eV on Co)", "starting_structure": "a calculated one from the Materials Project"}, "values": {"is_altermagnet": false, "largest_spin_moment_within_a_sphere_μB": 0.94}, "ground_state": {"method": "r²SCAN+U", "program": "dft", "energy_above_hull_meV_per_atom": 0, "magnetic_order": "antiferromagnetic"}, "notes_on_the_results": {"notes": ["In the calculated order, spins are opposed in all of the Co2–Co2 pairs at 2.78 Å and in all at 2.86 Å. An element's sites are numbered as they come in the structure. The real crystal's pattern can be another.", "It isn't an altermagnet, since an inversion takes one spin's atoms to the other's, which makes the two spins' bands the same at every k-point. None of the orders that were searched is one.", "The remaining notes are on the crystal's structure and ground state.", "The crystal's relaxation began in space group C2/m with 24 atoms in the primitive cell, and didn't keep that symmetry."]}}